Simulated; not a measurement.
{"film": "W", "face": "W(110)", "precursor": "WCl6", "co_reactants": ["SiH(CH3)3"], "about": "A calculated cycle of thermal atomic layer deposition (ALD), in growth on one face of the film itself, so it says nothing of nucleation on another material. Its values are calculated, and use a measurement only where they say so. The precursor and the process may never have been tried, and volatility wasn't calculated. * marks an adsorbed species, (g) a gas and (s) a solid. Formulas show which atoms are joined, and no multiple bonds.", "caveat": "In rev-vdW-DF2's tests of this slab with Cl, CO and an adatom, a finer k-mesh than the energies' moved an energy of adsorption by up to 0.04 eV (2.1%), a wider cell (where the site was the same) by 0.010 eV (0.5%), and more held layers by 0.02 eV (0.8%), where the percentages are of those energies' mean size.", "series": ["Thermal ALD on W(110) with SiH(CH3)3, in which the metal's precursor changes", "Thermal ALD on W(110) from WCl6, in which the co-reactant changes", "Thermal ALD from WCl6 and SiH(CH3)3, in which the film or its face changes"], "conditions": "WCl6 at 10 Pa for 2 s, then SiH(CH3)3 at 100 Pa for 10 s, each followed by 5 s in vacuum.", "method": {"slab": "The slab was cut from the crystal at rev-vdW-DF2's lattice (a = 3.172 Å), and is 6.7 Å thick, with its lowest 50% of atoms held.", "dft": "Plane-wave PAW DFT in our DFT code. Each adsorbed fragment and each step was calculated alone on a slab about 11 to 14 Å wide. Learned potentials proposed poses and paths, and rev-vdW-DF2 gave the structures and the adsorbates' harmonic vibrations. r²SCAN+rVV10, optB88-vdW and RPBE are single points on those. optB88-vdW is close kin to rev-vdW-DF2, so their agreement shows little. RPBE has no dispersion, and can leave a molecule unbound on those structures, which acts as a false barrier to its landing, so its kinetics means little for bulky precursors.", "network": "The steps were listed by rule: the loss of each ligand, the scissions of small fragments, chosen transfers of H and of ligands, and the ways to volatile products. A step outside that list may be faster. A metal complex or silane that any of our cycles doses is taken only in the pose in which it lands, even where a step makes it on the face. Some have a form that is lower by 0.2 to about 2 eV, so such a step can be far too slow. No step here joins C* to C2*, which can matter. ", "rates": "Harmonic transition-state theory, on the adsorbates' own modes less a saddle's lowest, with those under 50 cm⁻¹ raised to that, and ideal gases with their full entropy. There's no tunnelling, and equivalent paths count once. Diffusion and a molecule's landing in its adsorbed state are assumed to have no barrier. An atom joins or leaves a solid, with no barrier, as a bare adatom. On a flat face a lone one usually lies well above the solid, so the last ligand may leave more easily at a real step or island. A metal atom can also do so with one of the face's O, as at a kink, and in a further run with one halogen. Either can give etching, which may or may not be real. Where DFT's layers of a compound film's own elements, or of Al or Zn, gather into islands, atoms also pass straight between those and the solids, which can speed etching as well as growth, though a step's values are a lone adatom's. Other atoms first have to leave theirs.", "simulation": "Our own mean-field rate equations, with 15 sites a nm² and nothing fitted to measurements, ran from the clean face for up to 100 cycles. Residues can go on building up for thousands, so even a growth that isn't marked as still changing may later fall, or stop. By-products never return, one with a metal, Si or B but no C or H leaves no faster than its vapour pressure in that functional allows (where it isn't also a reactant, and the calculated solids and 100 Pa of O2 can make it up; RPBE's is often many powers of ten above the others', and can give false etching), and the face keeps its structure. In a cycle, residues stay on top and block the face, and a solid that their chemical potentials favour is only noted. The precursor was also run by itself, on the steps that all its cycles on this face share, and once more with its metal's carbides, nitrides, oxides and phosphides free to grow and one atomic layer of the film within reach. Any carbon of its own can also become graphite, with no barrier, in a third such run, and in no other. In those three its own O, and its N except on a nitride, are crowded as its other fragments are. No other solid has a surface of its own, so the model can miss the growth of an oxide that ends a real window. The cycles ended sooner only where they repeated exactly, or were very slow to integrate. Any others are marked as still changing if their deposit varied by over 5% plus 0.005 atoms a nm² in the last 30, unless they swing. A swing's mean can depend on the time steps. Si or B that nothing takes up stays adsorbed, so its dose limits itself by assumption. Bare foreign adatoms that are under 1e-20 a site name no solid, unless the face also holds islands of them, or bare carbon chains.", "crowding": "A fragment's binding weakens as in DFT's layers of it, or of one with the same two or more atoms other than H, and steeply beyond the densest, which a small cell can make too sharp for a large ligand. Any other, and NH3, is raised by the layer's spreading pressure times its van der Waals footprint, and if it's volatile by at most its binding. Any attraction in DFT's layers is left out, unless single atoms gather into islands. A gas with a calculated vapour pressure counts as volatile above 1e-4 Pa, a sharp switch that can itself start or stop the growth. Only this cycle's own layers lend their curves, so another cycle on this face may crowd the same fragment differently. A molecule that may lie on top of the layer takes almost no room, so one that evaporates slowly can pile up past a layer. A metal complex's saddle is raised as its reactants are, and any other by the mean of its two sides. There are no hydrogen bonds between unlike species, so NH3 and H2O are hindered too much. In 5678 of our rev-vdW-DF2 calculations of a fragment or a saddle in a layer of another, made after this rule was chosen, the mean rise was 0.52 eV, and 0.80 eV by this rule, whose mean error was 0.50 eV (77% of the rises' mean size). 40% of those layers were of O, CO, Cl or F, and 75% on pure metals. A full layer can jam, since a step's products need their whole size in it, which can give a false lack of growth. Growth can be very sensitive to those sizes: making one residue 7% smaller cut one cycle's a hundredfold, and giving fragments that differ only in H their own sizes, in place of one, moved some onsets by over 200 K, in several functionals alike. The model also assumes that H crowds only H, that bare metal atoms crowd only each other, that a co-reactant's own O, N, halogen, Si, B, Al or Zn species crowd only each other (but for O beside a halide or oxide precursor), and that all the rest crowd each other. In DFT's layers those groups do crowd each other. The assumption stands in for a real layer's defects and for reactions on top of it, so the groups' amounts can add up to more than a real face holds. One further run has a single group."}, "checks_against_measurements": ["This model missed our pass mark against published processes (70% of each outcome right, and temperatures within 50 K, better than guessing their median and 75% in order). So did an earlier version, whose cases guided its changes. It ran at its own doses, on flat faces, and is fitted to no case, but wasn't built blind to any. Growth counted, self-limited or not, at any temperature that the paper tried, unless one foreign solid stayed favoured. The figures are rev-vdW-DF2's. Its new cases are too few for a pass. Of 6 processes that grew the metal, it grew it in 3, but all of those are just old cases with one more dose. In 6 that grew an oxide or a nitride, it grew no metal, but nothing else either. For 7 precursors, its temperatures of decomposition were a mean 219 K from the published ones (42% of the absolute temperature; +162 K with its sign), or 120 K (23%; +40 K) if their carbon can become graphite, against 85 K for guessing their median. Many of the published ones are only upper bounds, and one is disputed. On the old cases, which are no test of the changes, it grew the metal in 19 of the 24 that did (RPBE in 4, and rev-vdW-DF2 in 2 if every adsorbate crowds every other), and wrongly in 3 of the 11 that didn't. It was off by 78 K (16%; +58 K) in 18 lowest reported temperatures of growth, against 47 K for guessing, and by 267 K (50%; +255 K) in 8 of decomposition, or 126 K (24%; +37 K) with graphite, against 86 K. Temperatures outside 50 to 650 °C count as those ends, and without graphite 9 of the 15 precursors didn't decompose below 650 °C. Most of the processes that grew the metal burn the ligands of Ru, Rh or Ir, and none confirms the model's growth from a chloride, or of a silicide or an aluminide.", "The model also missed our pass mark on published processes for Co, Cu, Ni, Pt, W and four nitrides, with no silicide or aluminide among them. They were listed beforehand, but the model was then changed after runs on closely related cycles, and a few weren't calculated. In rev-vdW-DF2 it grew the metal in 13 of 15 that did (7 if every adsorbate crowds every other, and 4 in RPBE), though two of those were only a Cu precursor's own decomposition. The count stayed at 13 until more of nitrogen's steps were added, which made it 14, but that came after these results had been seen, so the gain is no test. It grew the metal in just 2 of 12 more that had been set aside as poorer tests. It grew a conducting nitride in 2 of 10 that did, and only from 450 °C. Of 28 that gave an oxide, another nitride or nothing, it wrongly grew the conductor in 11 (4 with that crowding), and nothing in 14. With O₂ or O₃ as the only co-reactant, all 12 processes of Co, Cu, Ni and W really gave oxides, but it gave the metal in 7. It was off by a mean 122 K (23% of the absolute temperature; +89 K with its sign) in 11 lowest reported temperatures of growth, most of all on the nitrides, against 79 K for guessing their median. In 11 temperatures of decomposition, many only bounds and none on Cu or Ni, it was off by 264 K (51%; +264 K), or 135 K (26%; +84 K) with graphite, against 66 K. Those figures count as 650 °C the 2 that didn't grow below that, and the 7 that didn't decompose (1 with graphite).", "Against the tabulated enthalpies of 26 whole reactions of 12 precursors (halides, carbonyls and RuO₄), for each molecule of precursor, the mean absolute error was 1.57 eV (47% of the mean size) in rev-vdW-DF2, 1.59 (47%) in r²SCAN+rVV10, 1.94 (57%) in optB88-vdW and 1.76 (52%) in RPBE. Every one was too far uphill in every method, so the methods' spread doesn't show this error. VASP repeated three of them in all but RPBE, and was a further 0.05 to 0.36 eV uphill (2% to 13% of the error). In rev-vdW-DF2, 93 differences between them of over 0.3 eV (5.1 on average) were 15% off, and 95% had the right sign. So rev-vdW-DF2 missed our pass mark (0.5 eV and 15%). For 3 that burn two precursors' ligands, the mean absolute error was 5.53 eV (8.9% of the mean size) in rev-vdW-DF2, 4.46 (7.1%) in r²SCAN+rVV10, 5.67 (9.1%) in optB88-vdW and 4.88 (7.8%) in RPBE. So rev-vdW-DF2 missed our pass mark (the same).", "Against 15 barriers of small molecules on Ru, Rh, Ir and NiAl, derived from measurements (three are those of functionals that match molecular beams, one of them RPBE), the mean absolute error was 0.41 eV (46% of the mean size) in rev-vdW-DF2, 0.50 (55%) in r²SCAN+rVV10, 0.35 (39%) in optB88-vdW and 0.16 (18%) in RPBE. On average rev-vdW-DF2 put the 7 from the gas 0.56 eV (77%) too low, the 5 splittings on the surface 0.29 eV (31%) too low and the 3 recombinations 0.28 eV (22%) too high. In rev-vdW-DF2, 29 differences between them of over 0.2 eV (0.87 on average) were 58% off, and 86% had the right sign. So rev-vdW-DF2 missed our pass mark (0.2 eV and 25%, with differences under 50% off and 85% right in sign). RPBE met it. Trends between faces are barely tested. No measured case had a halogen, a precursor or a large ligand, or was on Mo or a silicide.", "Against 9 binding energies of H, O and small molecules on Ru, Rh and Ir, derived from measurements, the mean absolute error was 0.33 eV (29% of the mean size) in rev-vdW-DF2, 0.49 (43%) in r²SCAN+rVV10, 0.33 (29%) in optB88-vdW and 0.29 (25%) in RPBE. In rev-vdW-DF2, all of them were too strong. RPBE's error is mostly that of NH₃ and two alkanes, which it binds too weakly or not at all. In rev-vdW-DF2, 7 differences between them of over 0.2 eV (0.61 on average) were 25% off, and 100% had the right sign. So rev-vdW-DF2 missed our pass mark (0.2 eV and 25%, with differences under 50% off and 85% right in sign). Trends between faces are barely tested. No measured case had a halogen, a precursor or a large ligand, or was on Mo or a compound."], "this_network": {"fragments": 58, "steps": {"with a saddle": 73, "with an estimated top": 12, "dropped, since a fragment of theirs falls apart by itself": 5}, "layers": 11}, "how_steps_are_given": "Each functional's list is the reaction energy and the barrier (electronic, in eV), and log10 of the rate constant per second at 200, 300 and 400 °C. All are for the bare face, and count from reactants that lie apart, so crowding changes them. A rate is the constant times each reactant's coverage, and a landing's is for one site at its dose's pressure. The bonds and the prefactor are rev-vdW-DF2's, and the prefactor goes with the electronic barrier at 300 °C. The lists of fastest steps rank only scissions, chosen transfers and desorption, and not additions or most other reverse steps, which may be faster.", "cycle": {"simulation": "rev-vdW-DF2's at 400 °C", "outcome": "no growth of W, with solid C favoured", "route": "A closed route for one unit of film, which doesn't run at any useful rate. It's pieced together from the commonest steps in any of that simulation's cycles, with a preference for taking up a co-reactant and for ordinary by-products.", "net": {"reaction": "WCl6(g) + 6 SiH(CH3)3(g) → W(s) + 6 SiCl(CH3)3(g) + 3 H2(g)", "electronic energy, and free energy at 200, 300 and 400 °C with each gas at 1 bar, in eV": {"rev-vdW-DF2": [-4.89, -6.05, -6.27, -6.5], "r²SCAN+rVV10": [-5.3, -6.46, -6.68, -6.9], "optB88-vdW": [-4.65, -5.81, -6.03, -6.26], "RPBE": [-4.61, -5.77, -5.99, -6.22]}, "agreement": "The functionals agree on the sign at 300 °C, where they differ by up to 0.69 eV, or 11% of its mean size.", "by_other_methods": {"about": "Enthalpy at 298 K, partly from measurement. The gases and the solid's free atoms are in each method, in Gaussians, with rev-vdW-DF2's vibrations. The atoms condense by their elements' measured enthalpies of sublimation (CRC Handbook, 2000), and a compound forms from its elements in rev-vdW-DF2. It has no spin–orbit coupling, whose lowering of a heavy atom would put deposition further downhill. No rate or simulation uses it. Against the tabulated enthalpies of 12 reductions of gaseous halides and oxides by H₂, the mean absolute error was 0.46 eV (20% of the mean size) in ωB97M-V, 0.55 (23%) in ωB97M(2) and 0.35 (15%) in CCSD(T). So ωB97M-V missed our pass mark (0.5 eV and 15%). On the 26 reactions by which the slabs' methods were checked, the mean absolute error was 0.72 eV (21% of the mean size) in ωB97M-V, 0.85 (25%) in ωB97M(2) and 0.32 (9.4%) in CCSD(T). On the 3 that burn ligands, the mean absolute error was 1.68 eV (2.7% of the mean size) in ωB97M-V, 1.68 (2.7%) in ωB97M(2) and 0.32 (2.1%) in CCSD(T) (on the 1 that gave a value). No scored case had Rh or Ir.", "enthalpy_at_25_°C_eV": {"CCSD(T)": -6.37, "ωB97M-V": -6.87, "ωB97M(2)": -5.97}}}, "doses": [{"dose": "WCl6", "sum": "WCl6(g) → W(s) + 6 Cl*", "steps": [{"step": "WCl6(g) → WCl6*", "rev-vdW-DF2": [-3.15, 0.0, 3.6, 3.6, 3.5], "r²SCAN+rVV10": [-3.8, 0.0, 3.6, 3.6, 3.5], "optB88-vdW": [-3.18, 0.0, 3.6, 3.6, 3.5], "RPBE": [-1.64, 0.0, 3.6, 3.6, 3.5]}, {"step": "WCl6* → WCl5* + Cl*", "rev-vdW-DF2": [-3.97, 0.14, 11.3, 11.6, 11.7], "r²SCAN+rVV10": [-4.12, 0.13, 11.4, 11.7, 11.8], "optB88-vdW": [-3.73, 0.11, 11.7, 11.9, 12.0], "RPBE": [-3.22, 0.0, 13.0, 13.1, 13.0], "bonds_at_the_saddle": "W–Cl 3.34 Å", "log10_prefactor": 12.8}, {"step": "WCl5* → WCl4* + Cl*, with no saddle by assumption", "note": "Many starts of WCl5* fell apart as they relaxed on the learned potential PET-MAD, so the simulation lets it split and rejoin with no saddle, beside any path that has one. DFT didn't test that.", "reaction_energy_eV": {"rev-vdW-DF2": -0.87, "r²SCAN+rVV10": -0.96, "optB88-vdW": -0.84, "RPBE": -0.74}}, {"step": "WCl4* → WCl3* + Cl*", "note": "In DFT further bonds parted beyond its top.", "rev-vdW-DF2": [-0.52, 0.02, 12.6, 12.6, 12.6], "r²SCAN+rVV10": [-0.58, 0.0, 12.8, 12.8, 12.8], "optB88-vdW": [-0.53, 0.03, 12.5, 12.5, 12.6], "RPBE": [-0.84, 0.07, 12.1, 12.2, 12.3], "bonds_at_the_saddle": "W–Cl 2.79 Å", "log10_prefactor": 12.8}, {"step": "WCl3* → WCl2* + Cl*", "rev-vdW-DF2": [-0.89, 0.41, 8.5, 9.3, 9.8], "r²SCAN+rVV10": [-1.0, 0.43, 8.3, 9.1, 9.6], "optB88-vdW": [-0.84, 0.41, 8.5, 9.3, 9.8], "RPBE": [-0.68, 0.56, 6.9, 7.9, 8.6], "bonds_at_the_saddle": "W–Cl 2.46 Å", "log10_prefactor": 12.8}, {"step": "WCl2* → WCl* + Cl*", "rev-vdW-DF2": [0.08, 0.74, 5.3, 6.7, 7.7], "r²SCAN+rVV10": [-0.05, 0.8, 4.7, 6.2, 7.3], "optB88-vdW": [0.09, 0.75, 5.3, 6.7, 7.7], "RPBE": [-0.1, 0.79, 4.8, 6.3, 7.3], "bonds_at_the_saddle": "W–Cl 3.09 Å", "log10_prefactor": 13.2}, {"step": "WCl* → W* + Cl*", "rev-vdW-DF2": [-0.03, 0.47, 7.5, 8.4, 9.0], "r²SCAN+rVV10": [-0.03, 0.55, 6.6, 7.6, 8.3], "optB88-vdW": [0.03, 0.49, 7.3, 8.2, 8.8], "RPBE": [0.32, 0.77, 4.3, 5.7, 6.7], "bonds_at_the_saddle": "W–Cl 2.92 Å", "log10_prefactor": 12.5}, {"step": "W* → W(s)", "reaction_energy_eV": {"rev-vdW-DF2": -1.3, "r²SCAN+rVV10": -1.36, "optB88-vdW": -1.22, "RPBE": -1.2}}]}, {"dose": "SiH(CH3)3", "sum": "6 SiH(CH3)3(g) + 6 Cl* → 6 SiCl(CH3)3(g) + 3 H2(g)", "steps": [{"step": "SiH(CH3)3(g) → Si(CH3)3* + H*", "times": "6", "note": "No minimum was found for SiH(CH3)3*, whose pieces stand for it.", "rev-vdW-DF2": [-1.95, 0.0, 5.0, 4.9, 4.9], "r²SCAN+rVV10": [-2.4, 0.0, 5.0, 4.9, 4.9], "optB88-vdW": [-1.78, 0.0, 5.0, 4.9, 4.9], "RPBE": [-0.77, 0.0, 5.0, 4.9, 4.9]}, {"step": "Si(CH3)3* + Cl* → SiCl(CH3)3*", "times": "6", "rev-vdW-DF2": [1.52, 1.96, -7.0, -3.3, -0.7], "r²SCAN+rVV10": [1.81, 2.26, -10.2, -5.9, -2.9], "optB88-vdW": [1.29, 1.8, -5.4, -1.9, 0.5], "RPBE": [0.94, 1.65, -3.7, -0.6, 1.7], "bonds_at_the_saddle": "Si–Cl 2.46 Å", "log10_prefactor": 14.0}, {"step": "SiCl(CH3)3* → SiCl(CH3)3(g)", "times": "6", "rev-vdW-DF2": [0.67, 0.67, 9.3, 10.4, 11.1], "r²SCAN+rVV10": [0.79, 0.79, 8.0, 9.3, 10.2], "optB88-vdW": [0.74, 0.74, 8.6, 9.8, 10.6], "RPBE": [-0.22, 0.0, 13.0, 13.1, 13.1], "log10_prefactor": 16.3}, {"step": "2 H* → H2*", "times": "3", "rev-vdW-DF2": [1.03, 1.07, 2.5, 4.6, 6.0], "r²SCAN+rVV10": [1.21, 1.23, 0.6, 3.0, 4.8], "optB88-vdW": [1.0, 1.05, 2.8, 4.7, 6.1], "RPBE": [1.01, 1.06, 2.7, 4.7, 6.1], "bonds_at_the_saddle": "H–H 1.05 Å", "log10_prefactor": 14.0}, {"step": "H2* → H2(g)", "times": "3", "rev-vdW-DF2": [0.43, 0.43, 10.3, 11.0, 11.5], "r²SCAN+rVV10": [0.58, 0.58, 8.8, 9.7, 10.4], "optB88-vdW": [0.37, 0.37, 11.0, 11.5, 11.9], "RPBE": [0.25, 0.25, 12.2, 12.6, 12.8], "log10_prefactor": 14.8}]}]}, "competing_reactions": {"fastest_steps_of_each_reactant_and_ligand": {"WCl6*": [{"step": "WCl6* → WCl4* + 2 Cl*, with no saddle by assumption", "note": "Many starts of WCl6* fell apart as they relaxed on the learned potential PET-MAD, so the simulation lets it split and rejoin with no saddle, beside any path that has one. DFT didn't test that.", "reaction_energy_eV": {"rev-vdW-DF2": -4.83, "r²SCAN+rVV10": -5.08, "optB88-vdW": -4.57, "RPBE": -3.95}}, {"step": "WCl6* → WCl5* + Cl*", "values": "as above"}, {"step": "WCl6* + Si* → WCl5* + SiCl*", "note": "Its top isn't a converged saddle, but is held where a learned potential's was.", "rev-vdW-DF2": [-3.27, 0.2, 10.0, 10.4, 10.7], "r²SCAN+rVV10": [-3.35, 0.12, 11.0, 11.2, 11.3], "optB88-vdW": [-3.08, 0.21, 10.0, 10.4, 10.6], "RPBE": [-2.88, 0.4, 8.0, 8.7, 9.2], "log10_prefactor": 12.2}, {"step": "WCl6* → WCl6(g)", "rev-vdW-DF2": [3.15, 3.15, -17.0, -11.4, -7.4], "r²SCAN+rVV10": [3.8, 3.8, -24.0, -17.1, -12.3], "optB88-vdW": [3.18, 3.18, -17.4, -11.7, -7.7], "RPBE": [1.64, 1.64, -1.0, 1.9, 3.8], "log10_prefactor": 16.3}]}, "the_precursor_alone": {"about": "One dose and purge of the precursor on the clean face at 400 °C, in rev-vdW-DF2's simulation.", "gases_given_off_less_taken_up_per_nm2": {"WCl6(g)": -16, "WCl5(g)": 14, "Cl2(g)": 6.8, "WCl4(g)": 0.17}, "left_on_each_nm2": {"Cl*": 10}, "doubt": "For its gases to leave at 400 °C, the model's crowding has to weaken their binding: WCl5's by at least 3.1 eV and Cl2's by at least 3.4 eV. On a real face they may stay, or react in another way.", "one_of_its_routes": "WCl6(g) → WCl5(g) + 1/2 Cl2(g)", "steps": [{"step": "WCl6(g) → WCl6*", "values": "as above"}, {"step": "WCl6* → WCl5* + Cl*", "values": "as above"}, {"step": "WCl5* → WCl5(g)", "rev-vdW-DF2": [5.7, 5.7, -41.7, -31.3, -24.0], "r²SCAN+rVV10": [6.14, 6.14, -46.4, -35.2, -27.3], "optB88-vdW": [5.54, 5.54, -40.0, -29.9, -22.8], "RPBE": [3.6, 3.6, -19.3, -12.8, -8.3], "log10_prefactor": 18.8}, {"step": "2 Cl* → Cl2(g)", "times": "1/2", "note": "No minimum was found for Cl2*, whose pieces stand for it.", "rev-vdW-DF2": [5.7, 5.7, -43.9, -33.5, -26.2], "r²SCAN+rVV10": [6.27, 6.27, -50.1, -38.6, -30.5], "optB88-vdW": [5.64, 5.64, -43.4, -33.0, -25.8], "RPBE": [4.76, 4.76, -34.0, -25.3, -19.2], "log10_prefactor": 16.6}]}, "by_thermodynamics": {"about": "Each reactant's most favourable overall reaction by itself or with the film, whatever its rate, among the calculated solids and this network's gases, by rev-vdW-DF2's free energy at 300 °C.", "WCl6": {"reaction": "W(s) + WCl6(g) → 2 WCl3(s)", "electronic energy, and free energy at 200, 300 and 400 °C with each gas at 1 bar, in eV": {"rev-vdW-DF2": [-1.17, -0.21, -0.03, 0.16], "r²SCAN+rVV10": [-1.44, -0.48, -0.29, -0.11], "optB88-vdW": [-1.47, -0.51, -0.32, -0.14], "RPBE": [0.65, 1.61, 1.8, 1.98]}, "agreement": "The functionals disagree on the sign at 300 °C, where they differ by up to 2.12 eV, or 348% of its mean size."}, "SiH(CH3)3": {"reaction": "7/2 W(s) + SiH(CH3)3(g) → 1/2 WSi2(s) + 3 WC(s) + 5 H2(g)", "electronic energy, and free energy at 200, 300 and 400 °C with each gas at 1 bar, in eV": {"rev-vdW-DF2": [0.3, -2.46, -2.84, -3.24], "r²SCAN+rVV10": [0.85, -1.9, -2.29, -2.68], "optB88-vdW": [0.62, -2.13, -2.52, -2.91], "RPBE": [1.67, -1.08, -1.46, -1.86]}, "agreement": "The functionals agree on the sign at 300 °C, where they differ by up to 1.38 eV, or 61% of its mean size."}}, "decomposition_in_the_gas": {"method": "Single points in Gaussian bases in our DFT code, on PBE0-D3(BJ) structures, for the single steps that a search with the learned potential OrbMol-v2 found likeliest. Saddles have transition-state theory's rates, and bonds that break without one a ceiling, from rejoining at every collision. The rates are for 10 Pa of the vapour in 100 Pa of N2, and are forward ones alone, so less is lost where the products rejoin. Surfaces, chains and routes of several steps aren't counted, and can be far faster. Against 5 measured rates of silanes' and aluminium alkyls' eliminations at high pressure, the rates were off by a mean factor of 18.1 in ωB97M-V, 19.8 in PBE0-D3(BJ) and 86.0 in r²SCAN-D4. As free-energy barriers, in ωB97M-V, 8 differences between them of over 0.2 eV (0.68 on average) were 29% off, and 100% had the right sign. So ωB97M-V missed our pass mark (tenfold, with differences under 50% off and 85% right in sign). No transition metal's rate was checked, nor the slowing at low pressure. These rates aren't in the simulation.", "WCl6": {"fastest_at_400_°C": "WCl6 → WCl5 + Cl", "log10 of a ceiling on the calculated channels' forward rate per second at 200, 300 and 400 °C": {"ωB97M-V": [-2.4, 0.5, 2.3], "PBE0-D3(BJ)": [-5.5, -1.7, 0.7], "r²SCAN-D4": [-8.5, -4.0, -1.0], "ωB97M(2)": [-4.7, -1.1, 1.1], "CCSD(T)": [-3.7, -0.4, 1.6]}}, "SiH(CH3)3": {"fastest_at_400_°C": "SiH(CH3)3 → Si(CH3)2 + CH4", "log10 of the calculated channels' forward rate per second at 200, 300 and 400 °C": {"ωB97M-V": [-21.5, -15.3, -10.8], "PBE0-D3(BJ)": [-20.0, -14.0, -9.5], "r²SCAN-D4": [-19.3, -13.0, -8.4], "ωB97M(2)": [-22.0, -15.7, -11.0], "CCSD(T)": [-21.1, -14.9, -10.3]}}}}, "simulated_growth": {"about": "Simulated every 25 °C. Growth is the metal's atoms a nm² in the last cycle, and counts from 0.15. It's unlimited, as in chemical vapour deposition, if it's over 30 or if a dose of the precursor by itself still deposits over a quarter as much after 200 to 1,900 s of it, on the shared steps, which lack any traps or routes that this cycle's add. That deposit may then still be changing, by tenfold or more. What one reactant deposits otherwise is named at about that share, and etching is a net loss of the metal. Such rates assume an endless supply of gas. Self-limited growth needn't be saturated, since the cycle may clear the residues that stop a reactant by itself. A window is where growth is self-limited, the metal's share of the deposit is within 9 at.% of the film's, the precursor doesn't go on depositing with its residues, and no foreign solid is named. One is named only if it's favoured at the end of every dose (in unlimited growth, of the precursor's), among the elements and the incomplete set of compounds, nearly all binary, that were calculated. The face also has to hold over one atom a nm² of each of its foreign elements, even if only in whole ligands, so a solid may be favoured within a window too. Of several, the one that gains most for each of its atoms is named, though another may be more stable. Where the cycles swing, and no solid passes that test in all of them, one that passes it in over half of them is named. All four functionals put every checked deposition from a halide, a carbonyl or RuO4 too far uphill, by about half of its enthalpy's mean size, so a lack of growth, or etching, may be false even where they agree.", "doubt": "WCl5 leaves as fast as its vapour pressure in the model allows at 50 °C in optB88-vdW. That rate is an upper bound, and the pressure can be several powers of ten off, so any etching, onset or end of growth there is unsure.", "rev-vdW-DF2": {"outcomes": {"50 to 650 °C": "no growth of W, with solid C favoured"}, "°C": [100, 150, 200, 250, 300, 350, 400], "W in a cycle": [0, 0, 0, 0, 0, 0, 0], "W from the precursor alone": [0, 0, 0, 0, 0, 0, 0], "where_the_layer_swings_from_cycle_to_cycle_so_that_the_last_ones'_mean_is_given": "550 to 650 °C", "at_400_°C_where_the_cycles_give_no_growth": {"left_on_each_nm2": {"C2*": 7.0, "SiCH3*": 6.0, "SiCl*": 0.5, "Si*": 0.2}}}, "r²SCAN+rVV10": {"outcomes": {"50 to 650 °C": "no growth of W, with solid C favoured"}, "°C": [100, 150, 200, 250, 300, 350, 400], "W in a cycle": [0, 0, 0, 0, 0, 0, 0], "W from the precursor alone": [0, 0, 0, 0, 0, 0, 0], "at_400_°C_where_the_cycles_give_no_growth": {"left_on_each_nm2": {"C2*": 7.0, "SiCH3*": 5.0, "SiCl*": 1.8}}}, "optB88-vdW": {"outcomes": {"50 to 650 °C": "no growth of W, with solid C favoured"}, "°C": [100, 150, 200, 250, 300, 350, 400], "W in a cycle": [0, 0, 0, 0, 0, 0, 0], "W from the precursor alone": [0, 0, 0, 0, 0, 0, 0], "at_400_°C_where_the_cycles_give_no_growth": {"left_on_each_nm2": {"C2*": 7.0, "SiCH3*": 6.6}}}, "RPBE": {"outcomes": {"50 to 75 °C": "no growth of W", "100 to 650 °C": "no growth of W, with solid C favoured"}, "°C": [100, 150, 200, 250, 300, 350, 400], "W in a cycle": [0, 0, 0, 0, 0, 0, 0], "W from the precursor alone": [0, 0, 0, 0, 0, -0.012, -0.24], "at_400_°C_where_the_cycles_give_no_growth": {"left_on_each_nm2": {"C2*": 7.0, "SiCH3*": 5.3, "SiCl*": 0.067}}}, "rev-vdW-DF2, if every adsorbate crowds every other": {"50 to 150 °C": "no growth of W, with solid WCl4 favoured", "175 to 275 °C": "no growth of W, with solid WCl3 favoured", "300 to 550 °C": "no growth of W", "575 to 600 °C": "etching", "625 °C": "etching, with solid WC favoured", "650 °C": "no growth of W, with solid WC favoured"}, "rev-vdW-DF2, if a metal atom can join or leave the film with one halogen, as at a kink": {"50 to 650 °C": "no growth of W, with solid C favoured"}}, "one_simulated_cycle": {"about": "Cycle 100 of rev-vdW-DF2's simulation at 400 °C, on each nm². Only the largest amounts are given.", "doses": [{"dose": "WCl6", "gases_given_off_less_taken_up": {"WCl6(g)": -0.0056, "WCl5(g)": 0.0056}, "left_after_its_purge": {"C2*": 7.0, "SiCH3*": 6.0, "SiCl*": 0.51, "Si*": 0.2}}, {"dose": "SiH(CH3)3", "gases_given_off_less_taken_up": {}, "left_after_its_purge": {"C2*": 7.0, "SiCH3*": 6.0, "SiCl*": 0.5, "Si*": 0.2}}]}, "simulated_window_up_to_400_°C": {"rev-vdW-DF2": "none", "r²SCAN+rVV10": "none", "optB88-vdW": "none", "RPBE": "none", "agreement": "No functional has one.", "rev-vdW-DF2, if every adsorbate crowds every other": "none", "rev-vdW-DF2, if a metal atom can join or leave the film with one halogen, as at a kink": "none"}}